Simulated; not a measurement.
{"formula": "Sc2Ni2Sn", "space_group": "P4/mbm", "property": "electron–phonon coupling and superconductivity", "method": {"name": "Harmonic phonons and their coupling to the electrons by linear response in r²SCAN, without spin–orbit coupling, and then the isotropic Eliashberg equations, with an assumed μ* of 0.13, the conventional value (arXiv:cond-mat/9604124), which we take at the phonons' root mean square energy", "program": "dft", "known_error": "In our tests on 39 superconductors it gave 0.3 to 5.5 times the measured transition temperature, and typically 1.3 times, on 20 its λ was typically 1.5 times the value inferred from experiment, and a few metals that hardly superconduct, or don't, got transitions of up to 12 K."}, "notes": ["The mesh of phonons stands for a supercell 12 Å wide. The electrons' smearing of 0.4 eV, with which the phonons were calculated, can hide a weak charge-density wave. For the sums over the Fermi surface, the phonons and their coupling were interpolated onto a much denser mesh.", "In our test, V and two compounds of Ni got three to five times their measured transitions, and other crystals that are rich in V, Cr or Ni may too.", "Our own script gets the gap at 0 K, which is Δ and not 2Δ, from the isotropic transition by Mitrović's fit, the coherence length from that gap, and the penetration depth from λ and the plasma energy, as means over directions for a crystal without defects."], "caution": "Some of these results are doubtful; see the notes after them.", "values": {"electron_phonon_coupling_lambda": 0.44, "lambda_by_the_element_that_moves": {"Sc": 0.17, "Ni": 0.19, "Sn": 0.09}, "three_lowest_branches_share_of_lambda_percent": 20, "most_strongly_coupled_share_of_the_zone_that_gives_half_of_lambda_percent": 36, "superconducting_temperature_K": 0.61, "superconducting_temperature_at_other_mu_star_K": {"0.10": 1.2, "0.16": 0.25}, "superconducting_temperature_anisotropic_K": 0.9, "superconducting_temperature_by_mcmillans_formula_K": 0.71, "superconducting_temperature_by_allen_and_dynes_formula_K": 0.72, "superconducting_gap_meV": 0.092, "london_penetration_depth_nm": 55, "coherence_length_nm": 650, "sommerfeld_coefficient_with_phonon_enhancement_mJ_per_K2_per_mol_of_formula_units": 12, "states_of_both_spins_at_fermi_level_per_eV_per_atom": 0.72, "plasma_energy_eV": 4.4, "root_mean_square_fermi_speed_1e6_m_per_s": 0.41, "coupling_weighted_logarithmic_mean_phonon_energy_meV": 16, "coupling_weighted_root_mean_square_phonon_energy_meV": 19, "lambda_times_mean_square_phonon_energy_meV2": 160, "phonon_energy_below_which_half_of_lambda_lies_meV": 16, "highest_phonon_energy_meV": 32}, "structure": {"cell": {"a": 7.08, "c": 3.356}, "sites": [["Sc", "4g", 0.1693, 0.6693, 0], ["Ni", "4h", 0.3762, 0.8762, 0.5], ["Sn", "2b", 0, 0, 0.5]], "relaxed_in": "r²SCAN", "starting_structure": "a measured one from the Crystallography Open Database"}, "ground_state": {"method": "r²SCAN", "program": "dft", "energy_above_hull_meV_per_atom": 12, "magnetic_order": "none"}, "notes_on_the_results": {"notes": ["The anisotropic transition temperature is from equations that let the gap vary over the Fermi surface, and follow the density of states away from the Fermi level. At a quarter of that temperature, the middle 90% of the states at the Fermi level have gaps of 0.085 to 0.170 meV, a spread of 68% of their mean. With a transition under 1 K, that spread is unsure, and isn't among the values.", "With an eighth of the points on the mesh for the Fermi surface, λ comes out within 1%, and the transition within 0.1 K. The full mesh's density of states is within 3% of the converged one. The phonons' own mesh wasn't refined. At q = (0.5, 0, 0) and q = (0.5, 0, 0.5) in the reciprocal axes of the cell that is given, where a distortion would double the primitive cell, the phonons are merely interpolated, so an instability there could be missed.", "The remaining notes are on the crystal's structure and ground state.", "Learned potentials relaxed some other structures of this formula and put them higher, and DFT didn't calculate them, so one may still be lower."]}, "run_times": {"this_property": ["r²SCAN single point, 2 runs (10 atoms): 9 s (72 k-points) and 20 s (500 k-points) on 4 vCPUs (AMD EPYC).", "r²SCAN relaxation (10 atoms, 216 k-points, 4 steps): 20 s on 4 vCPUs (AMD EPYC).", "r²SCAN DFPT electron–phonon coupling with its ground state, Boltzmann resistivity and Eliashberg equations (10 atoms, 216 k-points, 8-point q-mesh, 4,096-point fine k- and q-mesh): 37 min on 60 vCPUs (Intel Xeon).", "Together these used 37 vCPU-hours."]}}